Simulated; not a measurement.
{"formula": "K2SrBe2F8", "space_group": "R-3m", "property": "orbital make-up of the electronic states", "method": {"name": "r²SCAN, with Löwdin's projections of the states", "program": "our DFT code", "known_error": "In our tests on 61 crystals, our DFT code and VASP agreed within 0.05 eV on a centre and 1 point on a share nine times in ten, but another choice of orbitals often changes a share by 10 to 60% of itself, and typically moves a centre by 0.1 eV, or by 0.3 for an early metal's d and 0.7 for a metal's p."}, "notes": ["Our DFT code projects the states on free atoms' orbitals, made orthogonal by Löwdin's method, and our own script averages over energy, so counts and shares are approximate.", "A shell's centre is the mean energy of the middle 80% of its filled states, over all its element's atoms, and its marks are the means around their 10% and 90% points. Its count includes its share of the bonds, so a formally empty shell has one too.", "What a shell has below the lowest energy that is counted, as in the 2s bands of N, O and F, is left out, so its count can be short.", "Energies are from the valence-band top, and states are counted down to −12 eV, or −17 for K 3p. A shell may have gaps between its marks, so its centre is a mean and needn't be a level. Weight in a distant band can pull a mark far out, and the centre too.", "The shares of the highest filled and the lowest empty state are means over any states that are degenerate with them. Those within 0.3 eV can differ, since a flatter band nearby can outweigh that state.", "The empty d shell of Sr is projected on for the shares, and not for the counts.", "The d shell of Sr is wide enough to take in part of the neighbours' states, so its weight in the filled states can be too high.", "The remaining notes are on the crystal's structure and ground state.", "The gap of a halide in r²SCAN is typically 25 to 35% too narrow, by our tests."], "caution": "Some of these results are doubtful; see the notes after them.", "structure": {"cell": {"a": 5.368, "c": 20.433}, "sites": [["K", "6c", 0, 0, 0.2016], ["Sr", "3a", 0, 0, 0], ["Be", "6c", 0, 0, 0.4024], ["F", "6c", 0, 0, 0.327], ["F", "18h", 0.1576, 0.8424, 0.573]], "relaxed_in": "r²SCAN", "starting_structure": "a calculated one from the Materials Project"}, "values": {"filled_shells": {"K 3p": {"electrons_per_atom": 6.0, "centre_eV": -9.06, "lower_mark_eV": -9.3, "upper_mark_eV": -8.9}, "F 2p": {"electrons_per_atom": 5.7, "centre_eV": -1.22, "lower_mark_eV": -2.7, "upper_mark_eV": -0.2}}, "shares_within_0.3_eV_of_the_valence_band_top_percent": {"F 2p": 99, "the rest": 1}, "shares_within_0.3_eV_of_the_conduction_band_bottom_percent": {"Sr 4d": 11, "F 2p": 2, "the rest": 87}, "shares_of_the_highest_filled_state_percent": {"F 2p": 100}, "shares_of_the_lowest_empty_state_percent": {"Sr 4d": 10, "the rest": 89}}, "ground_state": {"method": "r²SCAN", "program": "our DFT code", "energy_above_hull_meV_per_atom": 0, "magnetic_order": "none"}, "notes_on_the_results": {"notes": ["The highest energy at which K 3p holds most of the states is −8.84 eV, and the next band begins 5.30 eV above that.", "The rest of the states lies in shells that aren't named, such as most elements' outer s, or in no orbital, as between the atoms. At the conduction-band bottom it is so large that the named shells are a poor description. Most metals' empty p shells aren't projected on, so their neighbours' counts and shares take in part of that weight."]}, "run_times": {"this_property": ["Our DFT code, r²SCAN single point with density of states, 2 runs (13 atoms, 6×6×6 k-mesh, 12×12×12 k-mesh for the density of states): 11 to 12 s each on 16 vCPUs (AMD EPYC).", "Of these, the runs added for the analysis of the shells (methods run: r²SCAN) used 3.2 vCPU-minutes.", "Of these, the runs added for the analysis of the band edges (methods run: r²SCAN) used 2.9 vCPU-minutes.", "A calculation may also rest on runs that weren't added for it."]}}